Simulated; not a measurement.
{"layers_of": "chd", "formula": "C6H8", "series": "Only the coverage changes.", "abbreviations": {"chd": "1,3-cyclohexadiene, C6H8"}, "face": "Ir(211)", "about": "Part of a network of reactions for the thermal atomic layer deposition of Ir on itself. The slab was cut from the crystal at rev-vdW-DF2's lattice (a = 3.859 Å), and is 8.5 Å thick, with its lowest 50% of atoms held. It has (111) terraces three atoms wide, between (100) steps. In rev-vdW-DF2's tests of this slab with Cl, CO and an adatom, a finer k-mesh than the energies' moved an energy of adsorption by up to 0.008 eV (0.4%), a wider cell (where the site was the same) by 0.009 eV (0.5%), and more held layers by 0.02 eV (1.2%), where the percentages are of those energies' mean size.", "method": "Plane-wave PAW DFT in our DFT code. rev-vdW-DF2 made the structures and vibrations, from starts that learned potentials proposed, and r²SCAN+rVV10, optB88-vdW and RPBE are single points on those structures. optB88-vdW is close kin to rev-vdW-DF2, so their agreement shows little. RPBE has no dispersion, so it binds large fragments too weakly, to the slab and to each other. A star marks what is adsorbed. Energies are electronic, with no zero-point energy unless they say so. PET-MAD ran with D3 dispersion. The slab is Ir120, with its lowest 60 atoms held, in a cell of 1.82 nm² by 27.5 Å, with a dipole correction. Its k-mesh is 2×2 shifted for structures and 2×2 shifted for energies, which are extrapolated from a Gaussian smearing of 0.2 eV. Each energy had a search for lower electronic states. rev-vdW-DF2's also tested for a magnet, and the other methods have spin only where it found one. Each layer is the lowest that was found with every copy whole and touching the slab, and with no atom of the slab over about 1.8 Å from its site. It has to repeat with the cell, so an order that doesn't fit is missed. Copies may not come within bonding distance, of about 1.25 single bonds, except by metal, Si or B atoms, or as bare P. Nothing here tests a layer against breaking up, or against a compound of the film. The cell holds only a few copies, and some counts can't pack evenly in it. So where the binding jumps, and by how much, depends on the cell as well as on the ligand. ", "known_errors": ["Against 9 binding energies of H, O and small molecules on Ru, Rh and Ir, derived from measurements, the mean absolute error was 0.33 eV (29% of the mean size) in rev-vdW-DF2, 0.49 (43%) in r²SCAN+rVV10, 0.33 (29%) in optB88-vdW and 0.29 (25%) in RPBE. In rev-vdW-DF2, all of them were too strong. RPBE's error is mostly that of NH₃ and two alkanes, which it binds too weakly or not at all. In rev-vdW-DF2, 7 differences between them of over 0.2 eV (0.61 on average) were 25% off, and 100% had the right sign. So rev-vdW-DF2 missed our pass mark (0.2 eV and 25%, with differences under 50% off and 85% right in sign). Trends between faces are barely tested. No measured case had a halogen, a precursor or a large ligand, or was on Mo or a compound.", "Against the 7 densest layers seen in vacuum on Ru and Rh, the mean absolute error was 0.10 of a layer (17% of the mean size) in rev-vdW-DF2, 0.14 (23%) in r²SCAN+rVV10, 0.10 (17%) in optB88-vdW and 0.08 (14%) in RPBE. Ours end where one more molecule binds by under 30 kT, partly at assumed temperatures, and Cl's and Br's were 56% and 31% too dense in rev-vdW-DF2, though slow sticking may limit the measured ones. Against 2 measured falls of binding with coverage on Ru, the mean absolute error was 0.18 eV (41% of the mean size) in rev-vdW-DF2, 0.15 (34%) in r²SCAN+rVV10, 0.18 (40%) in optB88-vdW and 0.07 (16%) in RPBE. So rev-vdW-DF2 met our pass mark (20% in the layers, and 0.2 eV and 50% in the falls). No measured case was of a large ligand, or on Mo or a compound.", "For 42 random fragments and faces, a search twice as long from another seed differed by 0.010 eV a copy on average over 216 counts (4% of their mean change with coverage), and 0.24 at worst, where no atom of the slab had moved by over 0.8 Å. Where one had, it was 0.037 eV a copy on average over 69 counts (11% of their mean change with coverage), and 0.23 at worst.", "In 54 random cases with no spin in the narrower cells, VASP's r²SCAN+rVV10 gave the changes in a copy's mean energy with coverage within 0.011 eV of this program's on average (2.4% of their mean size), and 0.05 eV at worst."], "search": "At each count the learned potential PET-MAD began 48 to 128 relaxations, of ordered and random arrangements and of changes to the lowest. Another learned potential also ranked the lowest, with short anneals. DFT relaxed up to 4 of each count, and a lower one may exist.", "reaction": "chd(g) → chd*", "how_to_read": "A further copy's energy is the mean for those added since the row before. Structures have z from the clean slab's highest atom, and leave out H. Distances between copies leave out H.", "clean_face_in_rev-vdW-DF2": {"sides_Å": [[13.64, 0.0], [-2.73, 13.37]], "repeats_of_its_smallest_cell": 10, "work_function_eV": 5.53, "highest_atoms_Å": "Ir 2.46 10.25 -2.24; Ir 9.01 11.59 -2.24; Ir 3.00 7.58 -2.24; Ir 9.55 8.91 -2.24; Ir 3.55 4.90 -2.24; Ir 10.10 6.24 -2.24; Ir 4.10 2.23 -2.24; Ir 10.64 3.57 -2.24; Ir 1.91 12.92 -2.24; Ir 11.19 0.89 -2.24; Ir -2.19 10.69 -1.36; Ir 4.36 12.03 -1.36; Ir -1.64 8.02 -1.36; Ir 4.90 9.36 -1.36; Ir -1.10 5.35 -1.36; Ir 5.45 6.68 -1.36; Ir -0.55 2.67 -1.36; Ir 5.99 4.01 -1.36; Ir -0.01 0.00 -1.36; Ir 6.54 1.34 -1.36; Ir 0.25 9.80 -0.72; Ir 6.80 11.14 -0.72; Ir 0.80 7.13 -0.72; Ir 7.34 8.46 -0.72; Ir 1.34 4.45 -0.72; Ir 7.89 5.79 -0.72; Ir 1.89 1.78 -0.72; Ir 8.44 3.12 -0.72; Ir -0.30 12.47 -0.72; Ir 8.98 0.44 -0.72; Ir 2.08 11.56 0.00; Ir 8.62 12.90 0.00; Ir 2.62 8.89 0.00; Ir 9.17 10.23 0.00; Ir 3.17 6.22 0.00; Ir 9.72 7.55 0.00; Ir 3.71 3.54 0.00; Ir 10.26 4.88 0.00; Ir 4.26 0.87 0.00; Ir 10.81 2.21 0.00"}, "layers": [{"copies": 1, "per_nm²": 0.5, "each_further_copy_eV": {"rev-vdW-DF2": -3.43, "r²SCAN+rVV10": -3.91, "optB88-vdW": -3.33, "RPBE": -2.05, "range": "1.86 eV, 58% of their mean size (0.58 eV without RPBE)", "signs": "agree"}, "in_rev-vdW-DF2": {"copies_by_their_bonds": {"C to 1 Ir (×4)": 1}, "bonds_to_the_slab_Å": {"C–Ir": "2.17 to 2.20"}, "mean_bader_charge_e": -0.01, "work_function_eV": 4.92, "largest_move_of_a_slab_atom_Å": 0.1, "structure_Å": "C 11.89 1.73 1.94; C 12.00 0.27 2.02; C 10.81 -0.53 2.18; C 9.46 0.10 2.48; C 9.54 1.58 2.90; C 10.64 2.37 2.23"}}, {"copies": 2, "per_nm²": 1.1, "each_further_copy_eV": {"rev-vdW-DF2": -3.35, "r²SCAN+rVV10": -3.81, "optB88-vdW": -3.27, "RPBE": -1.94, "range": "1.87 eV, 60% of their mean size (0.54 eV without RPBE)", "signs": "agree"}, "mean_of_all_copies_eV": {"rev-vdW-DF2": -3.39, "r²SCAN+rVV10": -3.86, "optB88-vdW": -3.3, "RPBE": -2.0}, "in_rev-vdW-DF2": {"copies_by_their_bonds": {"C to 1 Ir (×4)": 2}, "bonds_to_the_slab_Å": {"C–Ir": "2.17 to 2.19"}, "to_the_nearest_other_copy_Å": "4.21", "mean_bader_charge_e": -0.06, "work_function_eV": 4.49, "largest_move_of_a_slab_atom_Å": 0.11, "structure_Å": "C 11.38 4.42 1.93; C 11.50 2.96 2.00; C 10.33 2.15 2.19; C 8.98 2.76 2.53; C 9.05 4.24 2.93; C 10.13 5.04 2.24; C 4.29 5.76 1.92; C 4.41 4.30 2.00; C 3.24 3.49 2.19; C 1.89 4.11 2.54; C 1.97 5.59 2.94; C 3.05 6.38 2.24"}}, {"copies": 3, "per_nm²": 1.6, "each_further_copy_eV": {"rev-vdW-DF2": -3.19, "r²SCAN+rVV10": -3.64, "optB88-vdW": -3.1, "RPBE": -1.55, "range": "2.09 eV, 73% of their mean size (0.54 eV without RPBE)", "signs": "agree"}, "mean_of_all_copies_eV": {"rev-vdW-DF2": -3.33, "r²SCAN+rVV10": -3.79, "optB88-vdW": -3.23, "RPBE": -1.85}, "in_rev-vdW-DF2": {"copies_by_their_bonds": {"C to 1 Ir (×4)": 3}, "bonds_to_the_slab_Å": {"C–Ir": "2.16 to 2.19"}, "to_the_nearest_other_copy_Å": "3.42 to 4.01", "mean_bader_charge_e": -0.1, "work_function_eV": 4.19, "largest_move_of_a_slab_atom_Å": 0.12, "structure_Å": "C 2.00 9.34 2.10; C 1.88 10.80 2.14; C 3.07 11.61 2.06; C 4.46 11.02 2.21; C 4.51 9.52 2.53; C 3.30 8.73 2.13; C 9.18 8.10 2.13; C 8.84 9.53 2.11; C 9.88 10.51 2.12; C 11.31 10.14 2.46; C 11.69 8.65 2.29; C 10.54 7.68 2.10; C 4.77 3.17 1.94; C 4.86 1.71 2.02; C 3.67 0.92 2.17; C 2.32 1.56 2.47; C 2.40 3.03 2.88; C 3.51 3.81 2.21"}}, {"copies": 4, "per_nm²": 2.2, "each_further_copy_eV": {"rev-vdW-DF2": -3.17, "r²SCAN+rVV10": -3.62, "optB88-vdW": -3.08, "RPBE": -1.5, "range": "2.12 eV, 75% of their mean size (0.54 eV without RPBE)", "signs": "agree"}, "mean_of_all_copies_eV": {"rev-vdW-DF2": -3.29, "r²SCAN+rVV10": -3.74, "optB88-vdW": -3.19, "RPBE": -1.76}, "in_rev-vdW-DF2": {"copies_by_their_bonds": {"C to 1 Ir (×4)": 4}, "bonds_to_the_slab_Å": {"C–Ir": "2.15 to 2.19"}, "to_the_nearest_other_copy_Å": "3.43", "mean_bader_charge_e": -0.14, "work_function_eV": 3.96, "largest_move_of_a_slab_atom_Å": 0.12, "structure_Å": "C 11.98 1.85 1.89; C 12.04 0.39 1.99; C 10.84 -0.36 2.20; C 9.53 0.32 2.56; C 9.67 1.80 2.94; C 10.76 2.53 2.20; C 1.95 9.33 2.08; C 1.87 10.80 2.13; C 3.08 11.57 2.06; C 4.45 10.94 2.22; C 4.46 9.44 2.56; C 3.23 8.68 2.14; C 9.07 8.02 2.09; C 8.98 9.48 2.13; C 10.17 10.27 2.06; C 11.56 9.66 2.20; C 11.58 8.16 2.56; C 10.36 7.38 2.14; C 4.81 3.16 1.92; C 4.91 1.71 2.00; C 3.72 0.92 2.18; C 2.37 1.56 2.51; C 2.47 3.04 2.91; C 3.56 3.81 2.21"}}, {"copies": 5, "per_nm²": 2.7, "each_further_copy_eV": {"rev-vdW-DF2": -0.02, "r²SCAN+rVV10": -0.44, "optB88-vdW": 0.11, "RPBE": 2.74, "range": "3.18 eV, 384% of their mean size (0.55 eV without RPBE)", "signs": "differ"}, "mean_of_all_copies_eV": {"rev-vdW-DF2": -2.63, "r²SCAN+rVV10": -3.08, "optB88-vdW": -2.53, "RPBE": -0.86}, "in_rev-vdW-DF2": {"copies_by_their_bonds": {"C to 1 Ir (×4)": 5}, "bonds_to_the_slab_Å": {"C–Ir": "2.13 to 2.27"}, "to_the_nearest_other_copy_Å": "2.88 to 3.18", "mean_bader_charge_e": -0.19, "work_function_eV": 3.84, "largest_move_of_a_slab_atom_Å": 0.25, "structure_Å": "C 3.29 6.94 2.16; C 2.76 8.30 2.18; C 3.65 9.42 2.01; C 5.13 9.29 2.22; C 5.67 7.89 1.97; C 4.67 6.78 1.81; C 11.61 1.70 2.03; C 12.19 0.37 1.92; C 11.38 -0.79 2.20; C 10.07 -0.61 2.91; C 9.31 0.65 2.49; C 10.19 1.84 2.17; C 3.42 2.76 2.12; C 3.98 1.42 2.16; C 5.39 1.21 2.01; C 6.38 2.35 2.17; C 5.75 3.69 2.56; C 4.30 3.87 2.18; C 0.68 11.98 1.90; C 0.90 10.59 1.89; C -0.17 9.69 1.44; C -1.50 10.14 2.02; C -1.80 11.63 1.92; C -0.64 12.47 1.43; C 9.05 6.63 2.01; C 9.56 5.25 2.05; C 10.97 5.01 2.10; C 11.95 6.13 2.40; C 11.22 7.30 3.06; C 9.95 7.70 2.33"}}, {"copies": 6, "per_nm²": 3.3, "each_further_copy_eV": {"rev-vdW-DF2": 0.74, "r²SCAN+rVV10": 0.7, "optB88-vdW": 0.61, "RPBE": 2.53, "range": "1.92 eV, 168% of their mean size (0.13 eV without RPBE)", "signs": "agree"}, "mean_of_all_copies_eV": {"rev-vdW-DF2": -2.07, "r²SCAN+rVV10": -2.45, "optB88-vdW": -2.01, "RPBE": -0.29}, "in_rev-vdW-DF2": {"copies_by_their_bonds": {"C to 1 Ir (×4)": 4, "C to 1 Ir (×2); H to 1 Ir": 1, "C to 1 Ir (×2)": 1}, "bonds_to_the_slab_Å": {"C–Ir": "2.11 to 2.26", "H–Ir": "1.98"}, "to_the_nearest_other_copy_Å": "3.20 to 3.35", "mean_bader_charge_e": -0.22, "work_function_eV": 3.88, "largest_move_of_a_slab_atom_Å": 0.36, "structure_Å": "C 6.75 8.43 2.52; C 6.12 8.23 1.20; C 5.57 6.86 0.95; C 6.35 5.80 1.69; C 6.50 6.06 3.19; C 6.89 7.48 3.45; C 0.93 11.19 1.87; C 0.51 9.81 1.59; C 1.58 8.80 1.86; C 2.51 9.15 3.03; C 3.22 10.50 2.84; C 2.27 11.52 2.23; C 10.52 12.52 1.55; C 10.48 11.06 1.72; C 9.32 10.44 2.30; C 8.30 11.30 3.05; C 8.85 12.69 3.40; C 9.57 13.33 2.23; C 9.23 0.64 1.65; C 9.52 2.07 1.76; C 8.32 2.93 1.50; C 7.03 2.43 2.13; C 6.76 0.94 1.95; C 7.92 0.13 1.46; C 2.28 5.34 1.89; C 3.36 4.37 2.14; C 3.15 2.95 2.13; C 1.76 2.38 2.28; C 0.66 3.44 2.27; C 0.99 4.69 1.47; C 10.39 5.58 2.12; C 11.42 4.99 3.00; C 12.18 5.72 3.83; C 12.12 7.22 3.84; C 11.63 7.73 2.48; C 10.34 7.07 2.05"}}, {"copies": 7, "per_nm²": 3.8, "each_further_copy_eV": {"rev-vdW-DF2": 0.43, "r²SCAN+rVV10": 0.34, "optB88-vdW": 0.17, "RPBE": 1.59, "range": "1.42 eV, 225% of their mean size (0.26 eV without RPBE)", "signs": "agree"}, "mean_of_all_copies_eV": {"rev-vdW-DF2": -1.71, "r²SCAN+rVV10": -2.05, "optB88-vdW": -1.7, "RPBE": -0.02}, "in_rev-vdW-DF2": {"copies_by_their_bonds": {"C to 1 Ir (×2)": 4, "C to 1 Ir (×4)": 2, "C to 1 Ir; C to 2 Ir; H to 1 Ir": 1}, "bonds_to_the_slab_Å": {"C–Ir": "2.09 to 2.38", "H–Ir": "1.92"}, "to_the_nearest_other_copy_Å": "3.07 to 3.32", "mean_bader_charge_e": -0.19, "work_function_eV": 3.91, "largest_move_of_a_slab_atom_Å": 0.2, "structure_Å": "C 7.69 2.13 1.21; C 8.66 3.09 1.60; C 10.00 2.54 1.99; C 9.79 1.43 3.01; C 8.85 0.32 2.53; C 8.04 0.69 1.28; C 2.50 5.31 3.13; C 1.81 5.65 1.87; C 0.77 4.67 1.40; C 0.66 3.34 2.13; C 0.96 3.39 3.63; C 2.08 4.33 3.96; C 10.66 5.81 2.09; C 11.72 5.36 3.02; C 12.44 6.21 3.78; C 12.36 7.69 3.62; C 11.90 8.01 2.20; C 10.58 7.30 1.92; C 9.19 11.04 2.12; C 10.00 10.43 3.20; C 10.76 11.16 4.04; C 10.93 12.64 3.86; C 10.74 13.02 2.38; C 9.38 12.52 1.94; C 7.08 8.19 2.49; C 6.29 8.12 1.24; C 5.58 6.82 0.98; C 6.24 5.66 1.70; C 6.43 5.90 3.20; C 7.12 7.22 3.42; C 3.23 0.98 2.13; C 3.36 0.20 3.37; C 3.97 0.69 4.46; C 4.70 2.00 4.42; C 5.18 2.28 2.99; C 4.07 2.15 1.95; C 1.65 9.38 2.00; C 1.56 10.84 2.05; C 2.76 11.63 2.14; C 4.10 10.99 2.47; C 3.92 9.59 3.04; C 2.90 8.77 2.29"}}, {"copies": 8, "per_nm²": 4.4, "each_further_copy_eV": {"rev-vdW-DF2": 3.85, "r²SCAN+rVV10": 3.67, "optB88-vdW": 3.92, "RPBE": 6.73, "range": "3.06 eV, 67% of their mean size (0.25 eV without RPBE)", "signs": "agree"}, "mean_of_all_copies_eV": {"rev-vdW-DF2": -1.02, "r²SCAN+rVV10": -1.34, "optB88-vdW": -1.0, "RPBE": 0.82}, "in_rev-vdW-DF2": {"copies_by_their_bonds": {"C to 1 Ir (×2)": 6, "C to 1 Ir (×3); C to 2 Ir; H to 1 Ir": 1, "C to 1 Ir (×3)": 1}, "bonds_to_the_slab_Å": {"C–Ir": "2.10 to 2.41", "H–Ir": "1.83"}, "to_the_nearest_other_copy_Å": "2.82 to 3.09", "mean_bader_charge_e": -0.19, "work_function_eV": 3.88, "largest_move_of_a_slab_atom_Å": 0.29, "structure_Å": "C 2.59 5.55 3.06; C 2.28 6.50 1.96; C 0.85 6.61 1.52; C 0.11 5.35 1.88; C 0.19 5.06 3.39; C 1.63 4.95 3.78; C 0.76 -1.14 0.90; C -0.02 0.08 0.68; C 0.66 1.37 1.04; C 1.44 1.39 2.35; C 1.79 -0.02 2.81; C 1.93 -1.03 1.68; C 5.48 5.61 1.40; C 4.99 6.95 1.33; C 6.02 8.05 1.15; C 6.95 7.87 2.33; C 7.39 6.42 2.47; C 6.96 5.49 1.30; C 3.55 9.06 3.28; C 3.34 9.81 2.01; C 2.49 11.04 2.17; C 1.39 10.77 3.19; C 1.94 10.41 4.57; C 2.97 9.35 4.46; C 11.77 2.22 3.09; C 11.58 3.07 1.89; C 10.69 4.26 2.08; C 9.56 3.88 3.03; C 10.11 3.51 4.41; C 11.17 2.46 4.27; C 8.09 12.15 2.99; C 7.72 13.12 1.94; C 6.28 13.26 1.56; C 5.58 11.98 1.92; C 5.71 11.68 3.42; C 7.16 11.54 3.76; C 4.26 1.86 3.48; C 4.62 0.91 2.41; C 5.86 1.08 1.75; C 6.54 2.40 2.01; C 6.58 2.70 3.51; C 5.19 2.64 4.06; C 11.42 7.92 1.72; C 12.08 9.16 2.13; C 11.88 9.66 3.36; C 10.84 9.09 4.27; C 9.68 8.57 3.41; C 10.21 7.57 2.39"}}], "denser_layers": "The search stopped once further copies bound over 3.5 eV more weakly than a lone one on PET-MAD. Beyond 7 in the cell further copies are unbound against chd(g) in every method, so those rows are forced packings. A real layer may saturate well before that.", "whether_the_methods_agree_on_further_copies": {"margin_eV": 0.05, "on_each_member's_sign": {"agree": 7, "disagree": 1}, "on_each_pair's_order": {"agree": 25, "disagree": 2, "too_close_to_tell": 1}}, "run_times": ["a search for a fragment's layers with the learned potential PET-MAD (232 atoms): 7,838 s on 16 vCPUs (AMD EPYC).", "anneals by molecular dynamics, and relaxations with a learned potential, and not DFT, 8 runs (134 to 232 atoms): 100 to 139 s each on one shared H100.", "relaxations with a learned potential, and not DFT, 8 runs (134 to 232 atoms): 1 to 3 s each on one shared H100.", "rev-vdW-DF2 relaxation of a slab in our DFT code, 33 runs (120 to 232 atoms): 117 to 1,376 s each on 16 vCPUs (AMD EPYC).", "rev-vdW-DF2 single point on a slab in our DFT code, with a search for lower electronic states, 10 runs (120 to 232 atoms): 104 to 932 s each on 16 vCPUs (AMD EPYC).", "r²SCAN+rVV10 single point on a slab in our DFT code, with a search for lower electronic states, 9 runs (120 to 232 atoms): 311 to 493 s each on 16 vCPUs (AMD EPYC).", "optB88-vdW single point on a slab in our DFT code, with a search for lower electronic states, 9 runs (120 to 232 atoms): 120 to 185 s each on 16 vCPUs (AMD EPYC).", "RPBE single point on a slab in our DFT code, with a search for lower electronic states, 9 runs (120 to 232 atoms): 76 to 139 s each on 16 vCPUs (AMD EPYC)."]}